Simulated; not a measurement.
{"formula": "CsRbB2Br8", "space_group": "P-3", "property": "orbital make-up of the electronic states", "method": {"name": "r²SCAN+rVV10, with Löwdin's projections of the states", "program": "our DFT code", "known_error": "In our tests on 61 crystals, our DFT code and VASP agreed within 0.05 eV on a centre and 1 point on a share nine times in ten, but another choice of orbitals often changes a share by 10 to 60% of itself, and typically moves a centre by 0.1 eV, or by 0.3 for an early metal's d and 0.7 for a metal's p."}, "notes": ["Our DFT code projects the states on free atoms' orbitals, made orthogonal by Löwdin's method, and our own script averages over energy, so counts and shares are approximate.", "A shell's centre is the mean energy of the middle 80% of its filled states, over all its element's atoms, and its marks are the means around their 10% and 90% points. Its count includes its share of the bonds, so a formally empty shell has one too.", "Energies are from the valence-band top, and states are counted down to −17 eV. A shell may have gaps between its marks, so its centre is a mean and needn't be a level. Weight in a distant band can pull a mark far out, and the centre too.", "The shares of the highest filled and the lowest empty state are means over any states that are degenerate with them. Those within 0.3 eV can differ, since a flatter band nearby can outweigh that state.", "The empty d shell of Cs isn't projected on, so the other atoms' shares take in part of that weight.", "These states are calculated without spin–orbit coupling, which would split Br 4p, Cs 5p and Rb 4p.", "The remaining notes are on the crystal's structure and ground state.", "The gap of a halide in r²SCAN+rVV10 is typically 25 to 35% too narrow, by our tests."], "caution": "Some of these results are doubtful; see the notes after them.", "structure": {"cell": {"a": 6.61, "c": 10.296}, "sites": [["Cs", "1a", 0, 0, 0], ["Rb", "1b", 0, 0, 0.5], ["B", "2d", "1/3", "2/3", 0.2233], ["Br", "2d", "1/3", "2/3", 0.0275], ["Br", "6g", 0.02, 0.408, 0.2877]], "relaxed_in": "r²SCAN+rVV10", "starting_structure": "a calculated one from the Alexandria database"}, "values": {"filled_shells": {"Cs 5p": {"electrons_per_atom": 6.0, "centre_eV": -6.54, "lower_mark_eV": -6.6, "upper_mark_eV": -6.4}, "Rb 4p": {"electrons_per_atom": 6.0, "centre_eV": -9.32, "lower_mark_eV": -9.3, "upper_mark_eV": -9.3}, "B 2p": {"electrons_per_atom": 2.2, "centre_eV": null, "lower_mark_eV": null, "upper_mark_eV": -3.2}, "Br 4p": {"electrons_per_atom": 5.3, "centre_eV": -1.42, "lower_mark_eV": -4.2, "upper_mark_eV": -0.2}}, "shares_within_0.3_eV_of_the_valence_band_top_percent": {"Br 4p": 99, "the rest": 1}, "shares_within_0.3_eV_of_the_conduction_band_bottom_percent": {"Br 4p": 31, "B 2p": 3, "the rest": 66}, "shares_of_the_highest_filled_state_percent": {"Br 4p": 99, "the rest": 1}, "shares_of_the_lowest_empty_state_percent": {"Br 4p": 11, "the rest": 88}}, "ground_state": {"method": "r²SCAN+rVV10", "program": "our DFT code", "energy_above_hull_meV_per_atom": 14, "magnetic_order": "none"}, "notes_on_the_results": {"notes": ["Part of B 2p lies far down, among the s bands, which pull its lower mark down to −13.9 eV, and can pull its centre too, which comes out at −6.13 eV, so neither is given as a value.", "The highest energy at which Cs 5p holds most of the states is −6.50 eV, with no empty range between that and the next filled states. The highest energy at which Rb 4p holds most of the states is −9.30 eV, and the next band begins 2.70 eV above that.", "The rest of the states lies in shells that aren't named, such as most elements' outer s, or in no orbital, as between the atoms. At the conduction-band bottom it is so large that the named shells are a poor description. Most metals' empty p shells aren't projected on, so their neighbours' counts and shares take in part of that weight."]}, "run_times": {"this_property": ["Our DFT code, r²SCAN+rVV10 single point with density of states (12 atoms, 75 k-points, 600-point k-mesh for the density of states): 34 s on 16 vCPUs (Intel Xeon)."]}}